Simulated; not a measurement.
{"formula": "V2RhPd2", "space_group": "I4/mmm", "property": "plasma frequency and Fermi velocity", "method": {"name": "r²SCAN", "program": "The DFT code and BoltzTraP2 26.3.1", "known_error": "In our tests on 28 metals, its plasma frequencies missed the measured ones by 13% in the median and were mostly too high, most of all in the magnets Fe and FeSn, at 1.7 and 2.6 times the measured."}, "notes": ["BoltzTraP2 interpolated the bands from 651 irreducible k-points. The sums over the Fermi surface are at 300 K, without spin–orbit coupling. The plasma frequency is Drude's, unscreened. All electrons are taken to have one mean free path λ, which isn't calculated. Correlations that make electrons heavier are left out.", "These are the figures of the magnetic order that is given, and can change much with that order."], "caution": "The crystal's structure or ground state is in some doubt; see the notes after the results.", "structure": {"cell": {"a": 2.722, "c": 18.93}, "sites": [["V", "4e", 0, 0, 0.405], ["Rh", "2a", 0, 0, 0], ["Pd", "4e", 0, 0, 0.1945]], "relaxed_in": "r²SCAN", "starting_structure": "a calculated one from the Alexandria database"}, "values": {"plasma_frequency_eV": 3.94, "rms_fermi_velocity_1e5_m_per_s": 3.93, "resistivity_times_mean_free_path_1e-16_ohm_m2": 13.7, "lowest_plasma_frequency_eV": 2.29, "highest_plasma_frequency_eV": 4.55, "resistivity_times_mean_free_path_along_best_axis_1e-16_ohm_m2": 10.4, "resistivity_times_mean_free_path_along_worst_axis_1e-16_ohm_m2": 37.1}, "ground_state": {"method": "r²SCAN", "program": "dft", "energy_above_hull_meV_per_atom": 24, "magnetic_order": "antiferromagnetic"}, "notes_on_the_results": {"notes": ["The plasma frequency is 4.55 eV in the ab plane and 2.29 along c, with a root mean square of 3.94. On their own k-mesh, these sums have 0.54 states per eV and atom at the Fermi level.", "The resistivity times λ is 10.4 × 10⁻¹⁶ Ω m² in the ab plane and 37.1 along c, with a harmonic mean of 13.7.", "The remaining notes are on the crystal's structure and ground state.", "Only some starts reach its moments, and DFT often gives such a metal moments that the real one lacks, so this one's may not be real."]}, "run_times": {"this_property": ["r²SCAN single point with band energies, 6 runs (10 atoms, 800 k-points, spin-polarised): from 26 s (bands at 108 k-points) to 45 s (bands at 320 k-points) on 16 vCPUs (AMD EPYC), summing to 3.8 min.", "BoltzTraP2, band interpolation and Boltzmann transport, 3 runs (10 atoms, 20 bands): from 8 s (108 irreducible k-points) to 13 s (651 irreducible k-points) on 4 vCPUs (AMD EPYC), summing to 32 s.", "Together these used 62 vCPU-minutes."]}}